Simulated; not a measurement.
{"formula": "KNi2Se3", "space_group": "R-3m", "property": "refractive index and optical absorption", "method": {"name": "r²SCAN by independent particles, moved to HSE06's gap, without excitons, local fields, phonons or spin–orbit coupling", "program": "dft"}, "notes": ["The onsets share the error of HSE06's gap. In our tests on eight compounds of Cr, Fe, Co or Ni without moments, HSE06's gap was always wider than the measured one, by 0.5 to 2.3 eV, about as much as it lay above plain r²SCAN's.", "Coordinates of k are in the reciprocal axes of the conventional cell."], "caution": "Some of these results are doubtful; see the notes after them.", "values": {"refractive_index_at_long_wavelengths": 3.37, "electronic_permittivity": 11.3, "refractive_index_at_589_nm": 3.88, "refractive_index_at_589_nm_by_polarisation": {"across c": 4.37, "along c": 2.74}, "birefringence_at_long_wavelengths": 1.109, "birefringence_at_589_nm": 1.628, "abbe_number": null, "onset_of_direct_absorption_at_1_per_μm_eV": 1.07, "onset_above_band_gap_eV": 0.05, "onset_of_direct_absorption_at_10_per_μm_eV": 1.48, "direct_absorption_at_589_nm_per_μm": 36, "efficiency_of_an_ideal_solar_cell_0.5_μm_thick_by_direct_absorption_percent": 30.0}, "structure": {"cell": {"a": 6.968, "c": 19.649}, "sites": [["K", "6c", 0, 0, 0.1986], ["Ni", "3a", 0, 0, 0], ["Ni", "9e", 0.5, 0, 0], ["Se", "18h", 0.1621, 0.8379, 0.6058]], "relaxed_in": "r²SCAN", "starting_structure": "a calculated one, made by putting other elements into a structure from the Materials Project or the Crystallography Open Database and relaxing it with the learned potential PET-OMat"}, "ground_state": {"method": "r²SCAN", "program": "dft", "energy_above_hull_meV_per_atom": 4, "magnetic_order": "none"}, "notes_on_the_results": {"notes": ["The shift to HSE06's gap, of 0.55 eV, is probably set by d or f levels. It would then be false for the other transitions, and this spectrum far from the real one.", "Every transition is moved up by 0.55 eV, which makes the least direct gap 1.06 eV, as in HSE06. The band gap in HSE06 is 1.02 eV, and without phonons nothing is absorbed between the two.", "The transition across r²SCAN's least direct gap, at the zone-boundary point k = (0, 0.5, 1), is weak: its Kane energy 2|p|²/m is 0.40 eV, as a mean over polarisations (0.47 across c and 0.26 along c). The first transition at that point whose mean Kane energy is 1 eV or more lies 2.67 eV higher.", "The polarisations' onsets lie close together: their spread, from where one reaches 1 per μm to where all do, is 0.01 eV.", "Up to 8 eV, the mean ε₂, smoothed by 0.1 eV, has 5 peaks, of which the lowest in energy and the most prominent are 13 at 1.7 eV, 14 at 2.2 eV, 5.6 at 4.7 eV and 5.4 at 6.1 eV.", "Light of 589 nm lies above the direct gap, so the index there is the real part of a complex one, which we haven't tested and which can change fast with the wavelength. The mean index doesn't rise from 656 nm to 486, where it is 3.55 and 2.70, so it has no Abbe number.", "Sunlight (AM1.5G) offers 47.1 mA/cm² above the band gap of 1.02 eV, of which a film 500 nm thick on a mirror, with no reflection at its front, absorbs 44.7. With only the radiative loss of a perfect absorber with that gap, a film's efficiency would be 30.0%. That is as uncertain as the absorption near the edge.", "The shift exceeds the gap that it corrects, so the strength of the absorption near the edge is uncertain.", "Spin–orbit coupling, which is left out, narrows the band gap by 0.05 eV, and may move the onsets by as much.", "The remaining notes are on the crystal's structure and ground state.", "At its size, the gap in r²SCAN is typically 20 to 40% too narrow, by our tests, and can be under half the real one."], "on_the_method": {"known_error": "In our test on pyrite, in which so large a shift was set by d levels, this method put the edge of absorption over 1 eV too high."}}, "run_times": {"this_property": ["HSE06 single point with band energies (12 atoms, 4×4×4 k-mesh, bands at 1 k-point): 33 s on 16 vCPUs (Intel Xeon).", "r²SCAN single point with independent-particle optics (12 atoms, 5×5×5 k-mesh, 165 bands, k·p interpolation between the k-points): 83 s on 4 vCPUs (Intel Xeon).", "r²SCAN single point with independent-particle optics (12 atoms, 5×5×5 k-mesh, 1 k-point for the optics, 38 empty bands): 28 s on 4 vCPUs (Intel Xeon).", "Together these used 16 vCPU-minutes."]}}